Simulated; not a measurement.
{"formula": "Mg2CoIrAs2", "space_group": "Ibam", "property": "Bader charges", "method": {"name": "r²SCAN, with Bader's analysis of the density", "program": "our DFT code", "known_error": "In our tests on over 100 crystals, our DFT code's and VASP's mean charges of an element differed by 0.01 e in the median, and by about 0.3 e at most, in perchlorates, where our DFT code's match a calculation with all the electrons."}, "notes": ["A Bader charge is not an oxidation state: in a salt it's usually smaller, and in an alloy it also counts how the atoms share the space.", "Our own script averages the atoms' charges, and gives any maximum of the density on a bond between two like atoms of a non-metal or metalloid to those atoms.", "Electrons between the atoms, as in an electride, count as an atom's unless the density has a maximum there.", "The values leave out spin–orbit coupling.", "The remaining notes are on the crystal's structure and ground state.", "r²SCAN puts the magnetic metals Cr, Fe and Co too low in energy beside many of their compounds, so one that has been made can seem unstable, most of all where that element is among its competing phases.", "r²SCAN can give a metal moments that are too large, or that the real one lacks, and can choose the wrong order."], "caution": "The crystal's structure or ground state is in some doubt; see the notes after the results.", "values": {"mean_charges_e": {"Mg": 1.62, "Co": -0.1, "Ir": -1.09, "As": -1.02}, "mean_basin_volumes_Å3": {"Mg": 6.0, "Co": 12.9, "Ir": 21.6, "As": 25.7}}, "structure": {"cell": {"a": 5.77, "b": 11.93, "c": 5.694}, "sites": [["Mg", "8j", 0.2445, 0.345, 0], ["Co", "4a", 0, 0, 0.25], ["Ir", "4b", 0.5, 0, 0.25], ["As", "8j", 0.2235, 0.12, 0]], "relaxed_in": "r²SCAN", "starting_structure": "a calculated one from the Alexandria database"}, "ground_state": {"method": "r²SCAN", "program": "our DFT code", "energy_above_hull_meV_per_atom": 131, "magnetic_order": "antiferromagnetic", "kind_of_order_is_decided_in_this_method": false}, "notes_on_the_results": {"notes": ["The remaining notes are on the crystal's structure and ground state.", "The magnetic order is undecided, since the lowest states are too close to rank with confidence."]}, "run_times": {"this_property": ["Our DFT code, r²SCAN single point with Bader charges (24 atoms, 288 k-points, spin-polarised): 2.0 min on 16 vCPUs (AMD EPYC)."]}}